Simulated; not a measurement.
{"formula": "SrMgGa", "space_group": "C2/m", "property": "orbital make-up of the electronic states", "method": {"name": "r²SCAN, with Löwdin's projections of the states", "program": "our DFT code", "known_error": "In our tests on 61 crystals, our DFT code and VASP agreed within 0.05 eV on a centre and 1 point on a share nine times in ten, but another choice of orbitals often changes a share by 10 to 60% of itself, and typically moves a centre by 0.1 eV, or by 0.3 for an early metal's d and 0.7 for a metal's p."}, "notes": ["Our DFT code projects the states on free atoms' orbitals, made orthogonal by Löwdin's method, and our own script averages over energy, so counts and shares are approximate.", "A shell's centre is the mean energy of the middle 80% of its filled states, over all its element's atoms, and its marks are the means around their 10% and 90% points. Its count includes its share of the bonds, so a formally empty shell has one too.", "Energies are from the Fermi level, and states are counted down to −17 eV. A shell may have gaps between its marks, so its centre is a mean and needn't be a level. Weight in a distant band can pull a mark far out, and the centre too.", "Densities of states are of both spins, and are converged to about 5%, except beside narrow peaks and in dips. Those at the Fermi level are averaged over about 0.1 eV, so beside a steep edge they take in its tail.", "The rest of the states lies in shells that aren't named, such as most elements' outer s, or in no orbital, as between the atoms. Most metals' empty p shells aren't projected on, so their neighbours' counts and shares take in part of that weight.", "The empty d shell of Sr is projected on for the shares, and not for the counts.", "The d shell of Sr is wide enough to take in part of the neighbours' states, so its weight at the Fermi level can be too high."], "caution": "The crystal's structure or ground state is in some doubt; see the notes after the results.", "values": {"filled_shells": {"Ga 4s": {"electrons_per_atom": 1.5, "centre_eV": -5.98, "lower_mark_eV": -7.4, "upper_mark_eV": -2.3}, "Ga 4p": {"electrons_per_atom": 3.3, "centre_eV": -1.57, "lower_mark_eV": -4.1, "upper_mark_eV": -0.3}}, "states_at_the_fermi_level_per_eV_per_atom": 0.58, "mean_states_per_eV_per_atom_in_ranges_from_the_fermi_level": {"−1.5 to 0 eV": 0.6, "−0.3 to 0 eV": 0.66, "0 to 0.3 eV": 0.51, "0 to 1.5 eV": 0.49}, "shares_at_the_fermi_level_percent": {"Ga 4p": 45, "Sr 4d": 37, "Ga 4s": 2, "the rest": 16}, "states_at_the_fermi_level_per_eV_per_atom_of_its_element": {"Sr 4d": 0.65, "Ga 4s": 0.031, "Ga 4p": 0.78}}, "structure": {"cell": {"a": 11.625, "b": 4.696, "c": 7.983, "beta": 129.74}, "sites": [["Sr", "4i", 0.0687, 0, 0.3197], ["Mg", "4i", 0.307, 0, 0.9115], ["Ga", "4i", 0.36, 0, 0.3164]], "relaxed_in": "r²SCAN", "starting_structure": "a calculated one, made by putting other elements into a structure from the Materials Project or the Crystallography Open Database and relaxing it with the learned potential PET-OMat"}, "ground_state": {"method": "r²SCAN", "program": "our DFT code", "energy_above_hull_meV_per_atom": 35, "magnetic_order": "none"}, "notes_on_the_results": {"notes": ["Within 1.5 eV of the Fermi level the density of states, per eV and atom and averaged over about 0.1 eV, is highest (0.76) at −0.30 eV. It stays above half of that from −1.58 to +0.38 eV, which reaches beyond those 1.5 eV. Within 1.5 eV of the Fermi level it is lowest (0.33) at +0.50 eV.", "The remaining notes are on the crystal's structure and ground state.", "The crystal lies 35 meV per atom above another structure of this formula, one from Alexandria in space group P4/nmm."]}, "run_times": {"this_property": ["Our DFT code, r²SCAN single point with density of states, 2 runs (6 atoms, 9×9×9 k-mesh, 16×16×16 k-mesh for the density of states): 39 to 44 s each on 16 vCPUs (AMD EPYC).", "Of these, the runs added for the analysis of the shells (methods run: r²SCAN) used 10 vCPU-minutes.", "Of these, the runs added for the analysis of the Fermi level (methods run: r²SCAN) used 12 vCPU-minutes.", "A calculation may also rest on runs that weren't added for it."]}}